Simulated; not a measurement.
{"formula": "Bi4Ti3O12", "space_group": "Cc", "property": "Seebeck coefficient against doping and temperature", "of": {"carriers": "electrons"}, "method": {"name": "Boltzmann equation at a constant relaxation time, on HSE06's bands with spin–orbit coupling, as our own script fitted them to its levels and r²SCAN's", "program": "The DFT code and BoltzTraP2 26.3.1", "known_error": "In our only tests with gaps over 1 eV in r²SCAN, on three oxides and TiCoSb, whose gaps reach 2.2 eV, it fell short of all 14 measured coefficients, typically by a third."}, "notes": ["BoltzTraP2 interpolated the bands from 252 k-points that symmetry leaves distinct, and misses further points near the edges by about 1 meV.", "Each mass is that of one parabolic band with as many electrons and the same conductivity or Seebeck coefficient.", "While one sign of carrier conducts, the coefficient depends on how the relaxation time changes with energy, and not on its length. The second set of values has scattering in proportion to the density of states, which in doped crystals missed measurements by more, nearly always falling short, and sometimes had the wrong sign.", "The highest power factor is sought among the dopings of 10¹⁷ to 10²¹ per cm³ that give the coefficient the carriers' own sign, and leave the Fermi level within 0.5 eV of the gap.", "Doping only moves the Fermi level in the static crystal's bands, which is crude at 10²¹ per cm³. Phonon drag and polarons are left out, and whether the crystal can be so doped or so heated isn't calculated.", "The remaining notes are on the crystal's structure and ground state.", "With spin–orbit coupling a gap in r²SCAN is usually too narrow, so it needn't be nearer the real one than the gap without."], "caution": "Some of these results are doubtful; see the notes after them.", "structure": {"cell": {"a": 33.182, "b": 5.397, "c": 5.457, "beta": 90.08}, "sites": [["Bi", "4a", 0, 0.2411, 0], ["Bi", "4a", 0.0768, 0.2506, 0.4926], ["Bi", "4a", 0.2231, 0.2552, 0.474], ["Bi", "4a", 0.3564, 0.2501, 0.4682], ["Ti", "4a", 0.161, 0.2487, 0.9239], ["Ti", "4a", 0.2917, 0.2468, 0.9266], ["Ti", "4a", 0.4182, 0.2478, 0.921], ["O", "4a", 0.0394, 0.4969, 0.2196], ["O", "4a", 0.0395, 0.0021, 0.7149], ["O", "4a", 0.1088, 0.2155, 0.9177], ["O", "4a", 0.1687, 0.4665, 0.6263], ["O", "4a", 0.1787, 0.0148, 0.1738], ["O", "4a", 0.234, 0.3142, 0.879], ["O", "4a", 0.2844, 0.0405, 0.6053], ["O", "4a", 0.3014, 0.4702, 0.1718], ["O", "4a", 0.3503, 0.1766, 0.8757], ["O", "4a", 0.4014, 0.4706, 0.1771], ["O", "4a", 0.4148, 0.0499, 0.6033], ["O", "4a", 0.471, 0.301, 0.9094]], "relaxed_in": "r²SCAN", "starting_structure": "a calculated one from the Materials Project"}, "values": {"net_doping_per_cm3": [1e+18, 1e+19, 1e+20, 1e+21], "seebeck_coefficient_microvolt_per_K": {"300 K": [-485, -286, -94, -19], "600 K": [-553, -355, -166, -39], "900 K": [-600, -403, -210, -61]}, "seebeck_coefficient_with_scattering_by_density_of_states_microvolt_per_K": {"300 K": [-474, -275, -73, 16], "600 K": [-532, -334, -143, 29], "900 K": [-568, -370, -174, 18]}, "seebeck_coefficient_by_axis_microvolt_per_K": {"best conducting": {"300 K": [-482, -282, -86, -21], "600 K": [-547, -349, -170, -44], "900 K": [-598, -400, -210, -68]}, "second": {"300 K": [-493, -293, -102, -16], "600 K": [-561, -363, -161, -33], "900 K": [-603, -405, -209, -52]}, "third": {"300 K": [-409, -211, -68, -25], "600 K": [-518, -324, -174, -42], "900 K": [-608, -412, -238, -68]}}, "conductivity_over_relaxation_time_1e18_per_ohm_m_s": {"300 K": [0.026, 0.26, 2.6, 24], "600 K": [0.026, 0.26, 2.6, 22], "900 K": [0.026, 0.26, 2.6, 20]}, "conductivity_over_relaxation_time_by_axis_1e18_per_ohm_m_s": {"best conducting": {"300 K": [0.041, 0.41, 4.0, 35], "600 K": [0.04, 0.4, 3.9, 33], "900 K": [0.039, 0.39, 3.9, 30]}, "second": {"300 K": [0.035, 0.35, 3.8, 33], "600 K": [0.038, 0.38, 3.9, 31], "900 K": [0.038, 0.38, 3.8, 28]}, "third": {"300 K": [0.0023, 0.021, 0.1, 2.4], "600 K": [0.0014, 0.014, 0.12, 1.9], "900 K": [0.0014, 0.013, 0.13, 1.5]}}, "fermi_level_above_the_conduction_band_bottom_eV": {"300 K": [-0.09, -0.03, 0.07, 0.44], "600 K": [-0.22, -0.1, 0.05, 0.42], "900 K": [-0.37, -0.19, 0.02, 0.38]}, "conductivity_mass_in_electron_masses": {"300 K": [1.1, 1.1, 1.1, 1.2], "600 K": [1.1, 1.1, 1.1, 1.3], "900 K": [1.1, 1.1, 1.1, 1.4]}, "seebeck_mass_in_electron_masses": {"300 K": [0.93, 0.91, 0.72, 0.62], "600 K": [0.8, 0.79, 0.76, 0.65], "900 K": [0.76, 0.76, 0.75, 0.69]}, "highest_power_factor_over_relaxation_time_1e10_W_per_m_K2_s": {"300 K": 2.9, "600 K": 7.5, "900 K": 13}, "doping_at_that_power_factor_per_cm3": {"300 K": 4e+19, "600 K": 2e+20, "900 K": 2e+20}, "seebeck_coefficient_at_that_power_factor_microvolt_per_K": {"300 K": -169, "600 K": -119, "900 K": -146}, "gap_of_these_bands_eV": 3.29}, "ground_state": {"method": "r²SCAN", "program": "dft", "energy_above_hull_meV_per_atom": 0, "magnetic_order": "none"}, "notes_on_the_results": {"notes": ["The bands are r²SCAN's, corrected by a fit to HSE06's own levels at 46 k-points. Near the edges the fit misses a point that is left out of it by about 20 meV, on average.", "The bands have a gap of 3.29 eV, against a gap of 2.55 eV in r²SCAN with spin–orbit coupling.", "Within 0.3 eV of their bottom, the conduction bands have minima at a point near k = (0.42, 0.03, −0.03) (one valley, in one spin–orbit branch) and at Γ (one valley, 0.24 eV higher). Here k is in the reciprocal axes of the conventional cell. Near the conduction band's bottom the fit misses one of HSE06's own levels by 76 meV, so a valley there may be only the fit's, and the electrons' masses and coefficients may be well off. Valleys with a barrier of under 15 meV between them count as one. Where the coupling parts the spins, a valley that is named for a point may lie beside it.", "The values without an axis are for grains of all orientations side by side. In so low a symmetry the axes are the conductivity's principal ones, which are found anew at each doping and temperature. It can conduct under 5% as well along the third as it does at best, so the coefficient there is of little use.", "The remaining notes are on the crystal's structure and ground state.", "The ground state's band edges weren't searched for again with spin–orbit coupling, so its gap with that may be too wide.", "Without spin–orbit coupling, a wide gap in r²SCAN of an oxide of Bi is typically within about 10% of the measured edge of absorption."]}, "run_times": {"this_property": ["r²SCAN+SOC single point with band energies, 12 runs (38 atoms, 25 k-points): from 46 s (bands at 4 k-points) to 2.3 min (bands at 35 k-points) on 16 vCPUs (AMD EPYC), summing to 19 min.", "Gaussian-process model of a hybrid's correction to the bands, 4 runs: 1 to 3 s each on 4 vCPUs (AMD EPYC), summing to 8 s.", "HSE06+SOC single point with band energies, 7 runs (38 atoms, 9 k-points, bands at 6 k-points, light settings): 4.5 to 5.7 min each on 32 vCPUs (AMD EPYC), summing to 35 min.", "BoltzTraP2, band interpolation and Boltzmann transport (38 atoms, 44 bands, 252 irreducible k-points): 21 s on 4 vCPUs (AMD EPYC).", "BoltzTraP2, band interpolation and search for valleys (38 atoms, 44 bands, 252 irreducible k-points): 10 s on 4 vCPUs (AMD EPYC).", "Together these used 24 vCPU-hours."]}}